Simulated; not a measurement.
{"material": "amorphous Y₃₈Zn₃₆Si₂₆ oxide", "nominal_atomic_percent": {"O": 59.18, "Si": 10.61, "Y": 15.51, "Zn": 14.69}, "how_its_cells_were_made": "The learned potential PET-MAD-S 1.6 cooled 6 melts of about 102 atoms (starting temperature 3500 to 4200 K) at 78 to 92 K/ps, with its pressure corrected to DFT's, to 45% of their starting temperature, and then to 300 K in a few ps. VASP, in r²SCAN+rVV10 without spin, then relaxed each glass's atoms and volume at 0 K. Springs kept the hot anions from pairing. So fast a quench leaves more disorder than a real glass has, and the composition may really crystallise or unmix.", "cell": "Number 6 of 6. One cell's values scatter about the glass's.", "atoms_in_the_cell": {"O": 61, "Si": 11, "Y": 16, "Zn": 15}, "structure": {"method": "A learned potential's quench, last relaxed in r²SCAN+rVV10 by our DFT code.", "cubic_cell_side_angstrom": 11.036, "positions_angstrom": {"O": [[2.19, 4.71, 9.04], [7.63, 10.6, 8.63], [1.57, 0.97, 4.61], [3.92, 9.5, 9.0], [0.93, 8.79, 9.67], [4.0, 3.88, 6.42], [1.53, 5.77, 5.96], [7.06, 6.8, 3.84], [3.37, 1.44, 2.62], [0.24, 9.26, 4.48], [0.5, 10.86, 2.37], [3.56, 1.5, 8.29], [10.53, 9.78, 7.56], [3.37, 6.99, 7.71], [9.65, 8.94, 2.59], [8.12, 9.9, 5.43], [5.75, 5.68, 7.11], [8.03, 4.87, 1.74], [9.9, 1.02, 5.93], [2.01, 3.89, 4.03], [8.14, 1.01, 10.82], [9.18, 3.6, 10.43], [9.48, 6.67, 4.5], [0.15, 7.21, 7.76], [2.26, 9.46, 6.83], [9.98, 4.85, 8.26], [2.9, 10.47, 0.47], [0.4, 3.2, 6.36], [7.09, 7.75, 1.03], [1.67, 3.78, 1.24], [8.21, 1.13, 3.22], [5.93, 1.55, 9.53], [0.43, 5.48, 2.76], [10.18, 6.31, 0.35], [9.39, 8.25, 9.42], [0.71, 0.84, 10.18], [3.55, 7.57, 4.84], [4.55, 8.27, 2.46], [5.85, 10.95, 2.36], [9.82, 3.43, 3.56], [1.13, 8.31, 1.98], [4.09, 0.98, 5.12], [6.67, 2.17, 5.2], [6.22, 8.11, 8.07], [7.61, 3.51, 8.43], [7.89, 4.67, 5.34], [9.89, 2.17, 8.32], [2.66, 7.04, 0.04], [3.22, 5.54, 2.43], [3.05, 10.0, 3.62], [5.33, 4.39, 3.69], [1.06, 0.95, 7.35], [6.26, 2.68, 1.55], [3.72, 2.05, 10.94], [7.94, 6.97, 6.55], [5.28, 5.3, 0.37], [10.54, 2.01, 1.41], [5.27, 9.42, 4.92], [6.24, 10.29, 10.81], [7.47, 6.23, 9.2], [4.81, 3.76, 9.26]], "Si": [[6.99, 0.37, 9.85], [0.2, 9.34, 2.82], [4.4, 2.19, 9.47], [4.12, 8.8, 3.97], [7.98, 6.27, 5.07], [3.03, 0.56, 3.98], [10.76, 8.54, 8.58], [1.85, 4.68, 2.6], [6.85, 6.66, 7.73], [10.79, 1.85, 6.99], [9.17, 3.56, 8.8]], "Y": [[4.39, 8.82, 7.02], [10.2, 4.12, 1.36], [3.51, 5.36, 4.91], [6.81, 3.96, 10.76], [10.33, 1.29, 3.6], [2.63, 2.21, 6.33], [8.84, 6.97, 2.11], [6.61, 0.14, 4.54], [3.2, 4.84, 10.92], [7.29, 8.5, 9.9], [2.11, 10.72, 8.99], [6.27, 3.57, 6.7], [7.56, 3.36, 3.51], [5.53, 6.15, 2.27], [1.62, 1.27, 1.0], [10.9, 4.84, 4.87]], "Zn": [[9.46, 6.23, 9.56], [2.9, 8.72, 1.22], [8.82, 10.58, 7.06], [3.0, 7.87, 9.41], [0.7, 7.45, 0.25], [9.39, 8.73, 4.74], [0.83, 10.4, 5.96], [4.49, 0.36, 0.96], [0.85, 5.3, 7.86], [7.33, 1.02, 1.55], [1.74, 7.61, 6.54], [6.21, 9.26, 1.68], [4.68, 2.85, 2.74], [10.02, 1.33, 10.64], [3.83, 5.11, 7.98]]}}, "density": {"method": "The volume that VASP's r²SCAN+rVV10 gave after the learned potential's quench.", "known_error": "It was 4% from the measured density (root mean square) in 45 oxide glasses and dense films.", "g_per_cm3": 4.56}, "thermal_conductivity": {"method": "Calculated by the harmonic theory of Allen and Feldman, in r²SCAN+rVV10 without spin, by our plane-wave PAW DFT code. That relaxed the cell's atoms again at its volume, to 0.003 eV/Å, and found its force constants by perturbation theory, at 500 eV and Γ. They were interpolated to 4×4×4 wavevectors, with the long-ranged forces of the Born charges. A mode's diffusivity sums its couplings to the others by the heat flux, and we gave that sum's delta function a Gaussian's standard deviation of 1 meV, which is four spacings of the lower half of the modes. The modes have Bose–Einstein statistics, and the structure is frozen at every temperature. Anharmonicity, the long free paths of sound waves, any electrons' heat and a film's interfaces are left out.", "known_error": "It usually reads low, and it failed its check on films. For about 55 bulk oxide glasses at room temperature, it gave a median 0.8 of the measured value, and 0.65 to 1.1 for eight in ten. About a quarter of those were measured as diffusivities, which we multiplied by our own heat capacities. For 19 oxide and nitride films the median was 0.8 too, but that range was 0.5 to 1.6, and it predicted the changes between one laboratory's films no better than assuming none. In–Zn and In–Ga–Zn oxides read 0.45 to 0.75, and no oxide of Hf or Zr could be checked. Other temperatures are nearly unchecked, and the cold values can be much lower still, as Si₃N₄'s was at 100 K.", "at_300_k_w_per_m_k": 0.783, "along_x_y_and_z_at_300_k_w_per_m_k": [0.776, 0.781, 0.791], "by_temperature_w_per_m_k": {"100 K": 0.454, "150 K": 0.593, "200 K": 0.682, "250 K": 0.741, "300 K": 0.783, "400 K": 0.834, "500 K": 0.863, "600 K": 0.881}}, "dielectric_response": {"method": "Perturbation theory in r²SCAN+rVV10 by our DFT code, on a shifted 2×2×2 mesh, with the ions' part from the harmonic modes at Γ. One soft mode can dominate that part in a cell.", "known_error": "These weren't themselves checked against measurements. In 356 oxide cells both constants were a median 2% above those of a method in VASP, whose static constant erred by about 25% against measured oxides. That one was 1.6 to 1.8 times too high for five of nine films with much La or Zr, and only 0.4 to 0.6 of the four highest measured constants, those of Nb₂O₅, SrTa₂O₆, LaLuO₃ and a bismuth borate.", "electronic_dielectric_constant": 3.4, "static_dielectric_constant": 13.0, "mean_born_charges_e": {"O": -2.04, "Si": 3.15, "Y": 3.67, "Zn": 2.05}}, "run_times": ["r²SCAN+rVV10 relaxation, perturbation theory with a field and Allen–Feldman sums in our DFT code (103 atoms): 598 s on 16 vCPUs (AMD EPYC)."]}